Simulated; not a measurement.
{"formula": "BaSr", "space_group": "P6_3/mmc", "property": "orbital make-up of the electronic states", "method": {"name": "r²SCAN, with Löwdin's projections of the states", "program": "our DFT code", "known_error": "In our tests on 61 crystals, our DFT code and VASP agreed within 0.05 eV on a centre and 1 point on a share nine times in ten, but another choice of orbitals often changes a share by 10 to 60% of itself, and typically moves a centre by 0.1 eV, or by 0.3 for an early metal's d and 0.7 for a metal's p."}, "notes": ["Our DFT code projects the states on free atoms' orbitals, made orthogonal by Löwdin's method, and our own script averages over energy, so counts and shares are approximate.", "A shell's centre is the mean energy of the middle 80% of its filled states, over all its element's atoms, and its marks are the means around their 10% and 90% points. Its count includes its share of the bonds, so a formally empty shell has one too.", "Energies are from the Fermi level, and states are counted down to −17 eV. A shell may have gaps between its marks, so its centre is a mean and needn't be a level. Weight in a distant band can pull a mark far out, and the centre too.", "Densities of states are of both spins, and are converged to about 5%, except beside narrow peaks and in dips. Those at the Fermi level are averaged over about 0.1 eV, so beside a steep edge they take in its tail.", "The rest of the states lies in shells that aren't named, such as most elements' outer s, or in no orbital, as between the atoms. Most metals' empty p shells aren't projected on, so their neighbours' counts and shares take in part of that weight.", "The empty d shells of Ba and Sr are projected on for the shares, and not for the counts.", "The d shells of Ba and Sr are wide enough to take in part of the neighbours' states, so their weight at the Fermi level can be too high.", "These states are calculated without spin–orbit coupling, which would split Ba 5p."], "caution": "The crystal's structure or ground state is in some doubt; see the notes after the results.", "values": {"filled_shells": {"Ba 5p": {"electrons_per_atom": 6.0, "centre_eV": -14.68, "lower_mark_eV": -14.8, "upper_mark_eV": -14.6}}, "states_at_the_fermi_level_per_eV_per_atom": 0.79, "mean_states_per_eV_per_atom_in_ranges_from_the_fermi_level": {"−1.5 to 0 eV": 0.98, "−0.3 to 0 eV": 0.87, "0 to 0.3 eV": 1.07, "0 to 1.5 eV": 1.78}, "shares_at_the_fermi_level_percent": {"Ba 5d": 54, "Sr 4d": 32, "the rest": 15}, "states_at_the_fermi_level_per_eV_per_atom_of_its_element": {"Ba 5d": 0.84, "Sr 4d": 0.5}}, "structure": {"cell": {"a": 4.468, "c": 14.361}, "sites": [["Ba", "2c", "1/3", "2/3", 0.25], ["Sr", "2a", 0, 0, 0]], "relaxed_in": "r²SCAN", "starting_structure": "a calculated one from the Alexandria database"}, "ground_state": {"method": "r²SCAN", "program": "our DFT code", "energy_above_hull_meV_per_atom": 0, "magnetic_order": "antiferromagnetic"}, "notes_on_the_results": {"notes": ["Within 1.5 eV of the Fermi level the density of states, per eV and atom and averaged over about 0.1 eV, is highest (3.14) at +1.45 eV. Within 1.5 eV of the Fermi level it is lowest (0.60) at the lower end of that range.", "The remaining notes are on the crystal's structure and ground state.", "Only some starts reach its moments, and DFT often gives such a metal moments that the real one lacks, so this one's may not be real.", "In its magnetic order, a distortion shifts atoms by up to 0.01 Å, which is averaged out in the structure that is given."]}, "run_times": {"this_property": ["Our DFT code, r²SCAN single point with density of states, 6 runs (8 atoms, 867-point k-mesh for the density of states, spin-polarised): from 3.1 min (243 k-points) to 6.5 min (588 k-points) on 16 vCPUs (Intel Xeon), summing to 30 min.", "Of these, the runs added for the analysis of the shells (methods run: r²SCAN) used 3.8 vCPU-hours.", "Of these, the runs added for the analysis of the Fermi level (methods run: r²SCAN) used 4.2 vCPU-hours.", "A calculation may also rest on runs that weren't added for it."]}}